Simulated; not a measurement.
{"material": "amorphous SiO₂/largely crystalline HfO₂ with an oxide layer of 50% Mg and 50% V, at 3.6×10¹⁴ cations/cm²", "family": "thinner and thicker dipole layers between amorphous silica and largely crystalline hafnia", "design": {"dopant": "V", "codopant": "Mg", "share": 50, "cations": 4}, "added_cations_1e14_per_cm2": {"Mg": 1.81, "V": 1.81}, "method": "Learned potentials made this structure. NEP89 quenched the two films, and PET-MAD relaxed them, and then, with every mass set to 25 u, melted the middle of the stack at 5000 K, held it at 3200 K for 4.5 ps, cooled it to 1400 K in 9 ps and then to 100 K, and relaxed it. r²SCAN at 500 eV (PAW, Γ point, dipole correction) then relaxed it for up to 12 steps, towards 0.12 eV/Å. Atoms tagged 0 stayed where the potentials put them, and those tagged 2 moved as one body. The undoped stacks' and crystalline oxides' values were calculated beforehand in the DFT code, with the same PAW files. A threshold shift is the vacuum step of a blank, which is the same stack with a layer of HfO₂, less this stack's. The blank's layer has as many cations as this one. What HSE06 adds to the blank is taken from a blank with eight. No cell was tested for whether bonds still join the silica to the hafnia.", "check_against_measurements": "At this dose the method failed its check. With La, Al and Y, mean shifts from the blank were 0.165 V off, where predicting no shift gives 0.166, though the three came out in the measured order. From the stack with no layer, which wasn't the check's zero, they were 0.05 V off. The measured values were interpolated or scaled from other doses, and the other elements and quantities are unchecked at this one. Measured with Mg alone, in other stacks: −0.2 V (Ritzenthaler et al., ICICDT 2015) and −0.5 V (Sato et al., VLSI Symposium 2008), both at unknown doses. No measured shift was compared for V.", "limits": "There is no silicon channel, gate metal or fixed charge, and the layer was put at the interface by hand. The potentials have no explicit long-range electrostatics. PET-MAD's energies favour large dipoles more than r²SCAN's do, so it probably exaggerates differences between layers. The slab's free faces can set its gap. The melt's height is fixed by an assumed volume for each oxide, which the added thickness mostly repeats.", "note": "This is one small glass. Its step scatters from glass to glass by 0.6 to 1.2 V, depending on the layer, so only the mean of many is a prediction. A state's shares are as the DFT code divides it among the atoms, and another division would give other shares.", "zero_of_the_shifts": "The blank only adds HfO₂ to HfO₂, which should shift nothing, yet its vacuum step lies 0.21 ± 0.05 V from that of the stack with no layer, for an unknown cause. So the zero of these shifts is unsure by about that much, and those from the blank were mostly more negative than the measured ones. This layer's mean shift is negative from the blank and positive from the stack with no layer, so the calculation doesn't show which way it moves a threshold.", "threshold_shift_of_all_cells_V": {"mean": -0.188, "standard_error": 0.069, "cells": 125, "mean_from_the_stack_with_no_layer": 0.022}, "r2SCAN": {"vacuum_step_hafnia_less_silica_eV": -1.71, "slab_gap_eV": 2.867, "highest_filled_state_shares": {"Si": 0.01, "O": 0.96, "Hf": 0.02, "V": 0.01, "Mg": 0.0}, "lowest_empty_state_shares": {"Si": 0.0, "O": 0.27, "Hf": 0.02, "V": 0.7, "Mg": 0.0}, "threshold_shift_V": 0.364, "largest_force_left_eV_per_angstrom": 0.363, "dopants": {"Mg": {"effective_coordination_number": 4.46, "oxygen_bond_angstrom": 2.053, "share_of_its_oxygens_on_Si": 0.14, "share_of_its_oxygens_on_Hf": 0.86}, "V": {"effective_coordination_number": 3.22, "oxygen_bond_angstrom": 1.69, "share_of_its_oxygens_on_Si": 0.25, "share_of_its_oxygens_on_Hf": 0.38}}, "Si_O_Si_bridges": 44, "oxygens_on_one_Si": 8, "O_O_bonds": 0}, "structure_from_the_learned_potentials": {"cell_angstrom": [10.5, 10.5, 28.0], "elements": "Si O Si O O Si Si O Si O O O O Si O Si O O O O Si O Si O O Si Si Si O O O O Si O O Si O O O Si O O O Si O Si O O O O O O O Si Si O O O O O O O Si Si Si O Si O O Si O O Hf Hf Hf Hf Hf O O O Hf Hf O Hf Hf O O O O O O Hf O O O O O O Hf Hf O Hf O O O O O O Hf O O O Hf O Hf O Hf Hf O O O O O Hf O Hf O O O O O Hf Hf O Hf Hf O O O O O O O O O O V O Mg O O V Mg O O", "tags": "11110010100100000000010111100001010100101010001010110011000111111111001122212222211122112112121211111212111212122212112122121212122112212111212211111111111", "positions_angstrom": [[7.148, 4.745, 9.268], [4.767, 2.613, 12.106], [0.899, 2.055, 11.141], [2.086, 1.171, 15.02], [0.617, 8.298, 5.88], [5.634, 7.336, 8.561], [8.741, 10.08, 14.566], [6.863, 6.361, 9.01], [9.326, 0.041, 11.516], [8.092, 10.269, 7.957], [0.619, 5.64, 6.016], [4.919, 8.224, 9.741], [3.835, 1.949, 5.39], [0.667, 4.243, 6.846], [4.625, 6.351, 7.735], [8.202, 0.136, 6.362], [4.425, 3.103, 7.632], [7.179, 9.641, 5.55], [0.771, 4.534, 8.444], [8.822, 2.155, 8.591], [4.677, 1.736, 8.47], [6.033, 4.114, 10.282], [8.435, 2.931, 7.224], [1.082, 1.231, 9.744], [3.925, 5.069, 11.084], [2.997, 6.3, 11.577], [3.827, 1.503, 11.353], [1.352, 7.004, 6.476], [7.817, 1.752, 6.239], [5.42, 7.312, 5.389], [9.778, 3.491, 6.524], [10.327, 9.611, 10.583], [3.579, 0.453, 6.033], [8.052, 2.616, 13.175], [2.006, 3.444, 6.413], [3.814, 8.99, 10.682], [9.753, 10.49, 5.882], [1.272, 7.04, 8.11], [2.426, 9.373, 9.914], [5.799, 8.831, 5.955], [4.26, 10.414, 11.404], [2.869, 7.014, 5.928], [2.328, 1.848, 11.923], [7.788, 0.97, 9.005], [6.238, 1.427, 8.794], [0.658, 9.84, 6.378], [8.441, 4.31, 10.12], [2.009, 0.063, 5.823], [10.143, 6.068, 10.224], [0.725, 9.852, 7.987], [8.091, 0.49, 10.534], [10.238, 1.303, 11.982], [3.978, 0.544, 7.611], [3.627, 3.347, 6.236], [9.703, 4.713, 11.013], [0.419, 3.594, 10.98], [5.976, 8.555, 7.548], [4.214, 4.76, 5.637], [7.401, 4.099, 7.747], [2.536, 5.969, 13.081], [9.976, 0.5, 15.158], [3.841, 1.926, 9.808], [5.144, 4.179, 11.664], [0.93, 5.967, 9.255], [0.574, 1.72, 15.237], [3.57, 7.827, 11.788], [1.019, 10.104, 9.552], [0.02, 2.999, 14.427], [4.566, 9.791, 5.472], [4.319, 6.324, 6.132], [3.279, 4.226, 15.178], [2.054, 6.339, 10.31], [6.862, 4.348, 21.08], [9.45, 2.595, 22.178], [4.2, 9.597, 22.171], [4.035, 5.722, 14.312], [9.452, 9.594, 22.176], [8.303, 0.848, 22.604], [5.453, 6.096, 20.595], [2.732, 6.097, 20.791], [1.616, 4.348, 21.082], [5.333, 6.111, 18.513], [4.098, 4.568, 18.31], [10.36, 2.624, 18.5], [9.449, 6.094, 22.178], [5.494, 4.35, 22.554], [8.68, 8.692, 15.411], [1.281, 4.206, 18.83], [0.243, 7.85, 22.544], [1.346, 7.812, 18.968], [9.292, 4.373, 18.724], [1.616, 7.848, 21.074], [3.642, 2.45, 16.941], [8.302, 4.348, 22.606], [1.446, 9.498, 16.975], [0.243, 4.343, 22.552], [8.054, 4.4, 15.122], [1.356, 0.865, 18.935], [2.625, 7.806, 17.102], [2.614, 0.776, 17.23], [4.056, 0.774, 18.746], [6.865, 7.843, 21.076], [3.831, 7.036, 15.762], [2.729, 2.6, 20.794], [4.088, 7.81, 18.488], [8.815, 9.899, 12.937], [9.112, 6.079, 16.951], [0.205, 2.59, 20.596], [5.04, 2.69, 18.446], [7.984, 6.094, 20.784], [6.536, 6.145, 16.894], [5.45, 2.606, 20.595], [6.866, 0.848, 21.076], [2.729, 9.598, 20.783], [0.131, 9.576, 18.538], [5.492, 0.849, 22.543], [7.681, 1.08, 17.16], [5.251, 9.602, 18.494], [8.303, 7.84, 22.604], [1.55, 6.104, 17.033], [7.978, 2.599, 20.79], [3.053, 7.851, 22.601], [6.588, 0.868, 18.905], [4.2, 2.599, 22.181], [6.643, 9.598, 16.996], [1.614, 0.847, 21.077], [9.339, 8.079, 18.367], [3.052, 0.846, 22.602], [5.48, 4.928, 13.07], [0.202, 9.599, 20.59], [5.493, 7.848, 22.547], [7.896, 7.738, 17.024], [7.87, 4.418, 17.174], [3.052, 4.351, 22.611], [4.201, 6.098, 22.18], [0.074, 6.036, 18.42], [5.452, 9.593, 20.588], [4.104, 9.805, 16.644], [6.399, 2.663, 16.981], [6.584, 4.392, 18.93], [0.208, 6.093, 20.597], [6.643, 7.864, 18.916], [0.243, 0.843, 22.55], [7.976, 9.595, 20.794], [5.608, 8.842, 14.327], [7.414, 0.43, 15.121], [5.559, 10.092, 15.295], [9.308, 0.596, 18.321], [2.54, 4.269, 17.09], [9.338, 4.962, 12.565], [4.847, 0.871, 14.526], [8.952, 3.738, 13.838], [3.653, 2.374, 14.816], [8.922, 2.657, 16.99], [0.932, 2.233, 16.806]]}, "structure_after_r2SCAN": {"cell_angstrom": [10.5, 10.5, 28.0], "elements": "Si O Si O O Si Si O Si O O O O Si O Si O O O O Si O Si O O Si Si Si O O O O Si O O Si O O O Si O O O Si O Si O O O O O O O Si Si O O O O O O O Si Si Si O Si O O Si O O Hf Hf Hf Hf Hf O O O Hf Hf O Hf Hf O O O O O O Hf O O O O O O Hf Hf O Hf O O O O O O Hf O O O Hf O Hf O Hf Hf O O O O O Hf O Hf O O O O O Hf Hf O Hf Hf O O O O O O O O O O V O Mg O O V Mg O O", "tags": "11110010100100000000010111100001010100101010001010110011000111111111001122212222211122112112121211111212111212122212112122121212122112212111212211111111111", "positions_angstrom": [[7.289, 4.785, 9.244], [4.819, 2.6, 12.021], [0.924, 1.916, 11.211], [1.803, 0.694, 14.64], [0.617, 8.298, 5.88], [5.634, 7.336, 8.561], [8.526, 9.635, 14.273], [6.863, 6.361, 9.01], [9.353, -0.153, 11.402], [8.092, 10.269, 7.957], [0.619, 5.64, 6.016], [4.97, 8.214, 9.762], [3.835, 1.949, 5.39], [0.667, 4.243, 6.846], [4.625, 6.351, 7.735], [8.202, 0.136, 6.362], [4.425, 3.103, 7.632], [7.179, 9.641, 5.55], [0.771, 4.534, 8.444], [8.822, 2.155, 8.591], [4.677, 1.736, 8.47], [6.448, 3.937, 10.379], [8.435, 2.931, 7.224], [1.13, 1.154, 9.795], [4.62, 5.366, 11.078], [3.323, 6.245, 11.457], [3.866, 1.496, 11.298], [1.352, 7.004, 6.476], [7.817, 1.752, 6.239], [5.42, 7.312, 5.389], [9.778, 3.491, 6.524], [10.356, 9.458, 10.464], [3.579, 0.453, 6.033], [8.006, 2.406, 12.622], [2.006, 3.444, 6.413], [3.833, 8.991, 10.63], [9.753, 10.49, 5.882], [1.272, 7.04, 8.11], [2.48, 9.34, 9.813], [5.799, 8.831, 5.955], [4.303, 10.417, 11.315], [2.869, 7.014, 5.928], [2.39, 1.789, 11.982], [7.788, 0.97, 9.005], [6.238, 1.427, 8.794], [0.658, 9.84, 6.378], [8.768, 4.639, 9.848], [2.009, 0.063, 5.823], [10.647, 6.065, 10.508], [0.725, 9.852, 7.987], [8.136, 0.432, 10.492], [10.323, 1.016, 12.005], [3.978, 0.544, 7.611], [3.627, 3.347, 6.236], [9.876, 4.722, 11.003], [0.408, 3.433, 11.05], [5.976, 8.555, 7.548], [4.214, 4.76, 5.637], [7.401, 4.099, 7.747], [2.859, 5.756, 12.929], [9.661, 0.142, 14.916], [3.8, 1.958, 9.778], [5.47, 4.112, 11.683], [1.179, 5.906, 9.264], [0.322, 1.303, 14.892], [3.462, 7.858, 11.715], [1.06, 10.046, 9.523], [-0.164, 2.647, 14.149], [4.566, 9.791, 5.472], [4.319, 6.324, 6.132], [3.259, 3.785, 14.804], [2.552, 5.951, 10.076], [6.602, 3.848, 20.66], [9.189, 2.095, 21.759], [3.939, 9.097, 21.752], [4.211, 5.334, 14.293], [9.191, 9.094, 21.756], [8.042, 0.348, 22.184], [5.193, 5.596, 20.176], [2.471, 5.597, 20.371], [1.355, 3.848, 20.663], [4.979, 5.664, 17.982], [3.823, 4.031, 17.988], [10.108, 2.14, 18.116], [9.188, 5.594, 21.758], [5.233, 3.851, 22.135], [8.51, 8.254, 15.117], [1.026, 3.723, 18.41], [-0.017, 7.35, 22.125], [1.09, 7.316, 18.56], [9.04, 3.89, 18.371], [1.356, 7.348, 20.655], [3.382, 1.955, 16.524], [8.041, 3.848, 22.187], [1.178, 9.006, 16.595], [-0.018, 3.843, 22.133], [7.826, 3.866, 14.803], [1.096, 0.364, 18.526], [2.364, 7.336, 16.892], [2.353, 0.284, 16.83], [3.794, 0.275, 18.321], [6.604, 7.343, 20.657], [3.869, 6.234, 16.082], [2.468, 2.1, 20.375], [3.773, 7.402, 18.337], [8.75, 9.524, 12.671], [8.878, 5.579, 16.568], [-0.056, 2.09, 20.177], [4.784, 2.206, 18.037], [7.723, 5.594, 20.365], [6.337, 5.616, 16.436], [5.19, 2.106, 20.176], [6.606, 0.348, 20.657], [2.468, 9.098, 20.364], [-0.164, 9.102, 18.127], [5.232, 0.349, 22.124], [7.419, 0.591, 16.742], [4.985, 9.107, 18.116], [8.042, 7.341, 22.184], [1.29, 5.646, 16.619], [7.718, 2.099, 20.37], [2.792, 7.351, 22.182], [6.341, 0.358, 18.488], [3.939, 2.099, 21.761], [6.346, 9.093, 16.579], [1.353, 0.347, 20.657], [9.086, 7.564, 18.004], [2.792, 0.346, 22.183], [5.749, 4.637, 13.194], [-0.059, 9.099, 20.171], [5.233, 7.348, 22.128], [7.656, 7.225, 16.654], [7.618, 3.922, 16.844], [2.792, 3.851, 22.192], [3.94, 5.598, 21.761], [-0.181, 5.531, 18.013], [5.191, 9.093, 20.168], [3.806, 9.192, 16.272], [6.138, 2.156, 16.568], [6.299, 3.916, 18.502], [-0.052, 5.593, 20.178], [6.377, 7.341, 18.453], [-0.018, 0.343, 22.131], [7.715, 9.095, 20.375], [5.25, 8.123, 14.086], [7.116, -0.1, 14.708], [5.265, 9.478, 14.947], [9.033, 0.088, 17.921], [2.332, 3.821, 16.678], [9.27, 4.857, 12.494], [4.518, 0.257, 14.201], [8.819, 3.441, 13.52], [3.392, 1.895, 14.391], [8.658, 2.163, 16.658], [0.704, 1.771, 16.45]]}, "run_times": ["melt and quench of 2 cells with the learned potential PET-MAD, 64 runs (155 atoms): 1,816 to 5,618 s each on 4 vCPUs (AMD EPYC, Intel Xeon).", "r²SCAN relaxation, 128 runs (155 atoms): 90 to 798 s each on 16 vCPUs (AMD EPYC, Intel Xeon).", "HSE06 single point, 4 runs (155 atoms): 434 to 780 s each on 16 vCPUs (AMD EPYC)."]}